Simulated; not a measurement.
{"formula": "NbO2F", "space_group": "Ima2", "property": "Seebeck coefficient against doping and temperature", "of": {"carriers": "holes"}, "method": {"name": "Boltzmann equation at a constant relaxation time, on HSE06's bands with spin–orbit coupling, as our own script fitted them to its levels and r²SCAN's", "program": "The DFT code and BoltzTraP2 26.3.1", "known_error": "In our only tests with gaps over 1 eV in r²SCAN, on three oxides and TiCoSb, whose gaps reach 2.2 eV, it fell short of all 14 measured coefficients, typically by a third."}, "notes": ["BoltzTraP2 interpolated the bands from 433 k-points that symmetry leaves distinct, and misses further points near the edges by about 1 meV.", "Each mass is that of one parabolic band with as many holes and the same conductivity or Seebeck coefficient.", "The values without an axis are for grains of all orientations side by side.", "While one sign of carrier conducts, the coefficient depends on how the relaxation time changes with energy, and not on its length. The second set of values has scattering in proportion to the density of states, which in doped crystals missed measurements by more, nearly always falling short, and sometimes had the wrong sign.", "Doping only moves the Fermi level in the static crystal's bands, which is crude at 10²¹ per cm³. Phonon drag and polarons are left out, and whether the crystal can be so doped or so heated isn't calculated.", "The remaining notes are on the crystal's structure and ground state.", "The gap in r²SCAN is typically 20 to 30% too narrow, by our tests."], "caution": "Some of these results are doubtful; see the notes after them.", "structure": {"cell": {"a": 5.625, "b": 5.569, "c": 7.643}, "sites": [["Nb", "4b", 0.25, 0.218, 0], ["O", "4a", 0, 0, 0.0402], ["O", "4b", 0.25, 0.1971, 0.7618], ["F", "4a", 0, 0, 0.4856]], "relaxed_in": "r²SCAN", "starting_structure": "a calculated one from the Alexandria database"}, "values": {"net_doping_per_cm3": [1e+18, 1e+19, 1e+20, 1e+21], "seebeck_coefficient_microvolt_per_K": {"300 K": [733, 535, 337, 145], "600 K": [801, 603, 405, 209], "900 K": [839, 640, 442, 245]}, "seebeck_coefficient_with_scattering_by_density_of_states_microvolt_per_K": {"300 K": [688, 491, 298, 124], "600 K": [772, 574, 376, 184], "900 K": [814, 615, 417, 222]}, "seebeck_coefficient_by_axis_microvolt_per_K": {"a": {"300 K": [734, 536, 338, 145], "600 K": [801, 603, 405, 209], "900 K": [838, 639, 441, 244]}, "b": {"300 K": [738, 540, 342, 149], "600 K": [806, 607, 409, 213], "900 K": [839, 641, 443, 245]}, "c": {"300 K": [729, 531, 333, 141], "600 K": [798, 600, 401, 206], "900 K": [839, 641, 443, 246]}}, "conductivity_over_relaxation_time_1e18_per_ohm_m_s": {"300 K": [0.012, 0.12, 1.2, 12], "600 K": [0.011, 0.11, 1.1, 11], "900 K": [0.01, 0.1, 1.0, 10]}, "conductivity_over_relaxation_time_by_axis_1e18_per_ohm_m_s": {"a": {"300 K": [0.011, 0.11, 1.1, 10], "600 K": [0.0098, 0.098, 0.98, 9.5], "900 K": [0.0089, 0.089, 0.89, 8.7]}, "b": {"300 K": [0.01, 0.1, 1.0, 10], "600 K": [0.01, 0.1, 1.0, 9.8], "900 K": [0.0093, 0.093, 0.93, 9.1]}, "c": {"300 K": [0.016, 0.16, 1.6, 15], "600 K": [0.014, 0.14, 1.4, 13], "900 K": [0.013, 0.13, 1.3, 12]}}, "fermi_level_below_the_valence_band_top_eV": {"300 K": [-0.15, -0.09, -0.03, 0.05], "600 K": [-0.36, -0.24, -0.12, 0.01], "900 K": [-0.59, -0.41, -0.23, -0.04]}, "conductivity_mass_in_electron_masses": {"300 K": [2.3, 2.3, 2.3, 2.4], "600 K": [2.5, 2.5, 2.5, 2.6], "900 K": [2.7, 2.7, 2.8, 2.8]}, "seebeck_mass_in_electron_masses": {"300 K": [6.4, 6.4, 6.3, 5.8], "600 K": [5.4, 5.4, 5.4, 5.2], "900 K": [4.8, 4.8, 4.8, 4.7]}, "highest_power_factor_over_relaxation_time_1e10_W_per_m_K2_s": {"300 K": 25, "600 K": 48, "900 K": 60}, "doping_at_that_power_factor_per_cm3": {"300 K": 8e+20, "600 K": 1e+21, "900 K": 1e+21}, "seebeck_coefficient_at_that_power_factor_microvolt_per_K": {"300 K": 166, "600 K": 209, "900 K": 245}, "gap_of_these_bands_eV": 3.74}, "ground_state": {"method": "r²SCAN", "program": "dft", "energy_above_hull_meV_per_atom": 37, "magnetic_order": "none"}, "notes_on_the_results": {"notes": ["The bands are r²SCAN's, corrected by a fit to HSE06's own levels at 60 k-points. Near the edges the fit misses a point that is left out of it by about 3 meV, on average.", "The bands have a gap of 3.74 eV, against a gap of 2.72 eV in r²SCAN with spin–orbit coupling.", "Within 0.3 eV of their top, the valence bands have maxima at Γ (one valley) and at Γ (one valley, 0.07 eV lower).", "The highest power factor is sought among the dopings of 10¹⁷ to 10²¹ per cm³ that give the coefficient the carriers' own sign, and leave the Fermi level within 0.5 eV of the gap. At 600 and 900 K it is still rising at one of those limits.", "The remaining notes are on the crystal's structure and ground state.", "The crystal lies 37 meV per atom above another structure of this formula, one from our own calculations in space group P3_121."]}, "run_times": {"this_property": ["r²SCAN+SOC single point with band energies, 4 runs (8 atoms, 4×4×4 k-mesh): from 16 s (bands at 129 k-points) to 34 s (bands at 153 k-points) on 16 vCPUs (Intel Xeon), summing to 1.7 min.", "r²SCAN+SOC single point with band energies (8 atoms, 4×4×4 k-mesh, bands at 13 k-points): 18 s on 4 vCPUs (Intel Xeon).", "Gaussian-process model of a hybrid's correction to the bands, 3 runs: 4 s each on 4 vCPUs (AMD EPYC), summing to 12 s.", "HSE06+SOC single point with band energies, 2 runs (8 atoms, 48 k-points, light settings): 94 s (bands at 20 k-points) and 95 s (bands at 27 k-points) on 16 vCPUs (Intel Xeon).", "BoltzTraP2, band interpolation and Boltzmann transport (8 atoms, 18 bands, 433 irreducible k-points): 14 s on 4 vCPUs (AMD EPYC).", "BoltzTraP2, band interpolation and search for valleys (8 atoms, 18 bands, 433 irreducible k-points): 5 s on 4 vCPUs (AMD EPYC).", "Together these used 81 vCPU-minutes."]}}